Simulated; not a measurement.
{"formula": "Ba2ZnB2S6", "space_group": "C2/m", "property": "effective masses", "method": {"name": "r²SCAN without spin–orbit coupling or phonons, as the bare bands' conductivity masses, averaged over each edge's carriers at 300 K", "program": "The DFT code and BoltzTraP2 26.3.1", "known_error": "In our tests against HSE06 with spin–orbit coupling, r²SCAN's mean masses were 8% off for the electrons of 12 semiconductors and 13% off for the holes of nine, which were mostly too light."}, "notes": ["A carrier's mass is the harmonic mean over directions.", "The distance to the next band is the least at one k-point, among the states within 0.1 eV of the edge.", "Coordinates of k are in the reciprocal axes of the conventional cell.", "The remaining notes are on the crystal's structure and ground state.", "The gap in r²SCAN is typically 20 to 30% too narrow, by our tests."], "values": {"electron_mass_mₑ": 0.69, "electron_masses_by_direction_mₑ": {"along b": 0.31, "at 9° from a": 1.5, "at 9° from the normal to the ab plane": 2.5}, "electron_density_of_states_mass_mₑ": 1.5, "effective_density_of_conduction_states_at_300_K_per_cm3": 4.4e+19, "conduction_bottom_at": "near k = (0.29, 0, −0.22)", "distance_to_the_next_conduction_band_eV": 1.01, "hole_mass_mₑ": 0.83, "hole_masses_by_direction_mₑ": {"along b": 0.41, "at 4° from a": 0.87, "at 4° from the normal to the ab plane": 19}, "hole_density_of_states_mass_mₑ": 2.1, "effective_density_of_valence_states_at_300_K_per_cm3": 7.9e+19, "valence_top_at": "zone-boundary point k = (0, 0, 0.5)", "distance_to_the_next_valence_band_eV": 0.0}, "structure": {"cell": {"a": 11.6, "b": 6.363, "c": 7.447, "beta": 115.45}, "sites": [["Ba", "4i", 0.1999, 0, 0.7003], ["Zn", "2a", 0, 0, 0], ["B", "4i", 0.4537, 0, 0.2274], ["S", "4i", 0.2869, 0, 0.171], ["S", "8j", 0.0444, 0.2536, 0.2702]], "relaxed_in": "r²SCAN", "starting_structure": "a calculated one from the Alexandria database"}, "ground_state": {"method": "r²SCAN", "program": "dft", "energy_above_hull_meV_per_atom": 91, "magnetic_order": "none"}, "run_times": {"this_property": ["r²SCAN single point with band energies, 2 runs (11 atoms, 36 k-points): 5 s (bands at 1 k-point) and 18 s (bands at 72 k-points) on 4 vCPUs (AMD EPYC).", "r²SCAN single point with band energies, 4 runs (11 atoms, 36 k-points): from 8 s (bands at 250 k-points) to 11 s (bands at 320 k-points) on 16 vCPUs (AMD EPYC), summing to 39 s.", "BoltzTraP2, band interpolation and Boltzmann transport (11 atoms, 5 bands, 551 irreducible k-points): 9 s on 4 vCPUs (AMD EPYC).", "Together these used 13 vCPU-minutes."]}}